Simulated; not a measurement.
{"formula": "TiRhPt3", "space_group": "C2/m", "property": "relaxed structure and formation energy", "method": {"name": "r²SCAN", "program": "our DFT code", "known_error": "On alloys and other crystals with few anions or none in our tests, it missed measured formation enthalpies by 0.05 eV per atom and volumes by 1.5% on average. Its competing phases and elements may have used any of our builds. Put on one zero, their energies agreed within 0.13 meV per atom in nine of ten, but about one magnetic run in fifty ended in another state."}, "notes": ["A learned potential took the relaxation's first steps, and DFT finished it. No distortion of lower symmetry was looked for, except any that an order of spins or orbitals brings, so the crystal may be unstable against one.", "The values with spin–orbit coupling rest on a further run, with no atom moved. All the others leave it out. In our tests on six compounds, our DFT code and VASP differed by 0.01 eV per atom on average in the coupling's effect on the formation energy.", "The hull is built from a list of measured and predicted phases of these elements, in the same method. Most of those were relaxed by a learned potential and then loosely by DFT, which in a few left the potential's cell as it was.", "In our tests the cohesive energies of 22 transition metals missed by 0.4 eV per atom on average, and a compound carries its elements' errors in proportion.", "The states at the Fermi level are averaged over about 0.1 eV.", "A label such as Pt1 counts that element's sites, in the structure's order.", "The formation energy is relative to ω-Ti (lower in r²SCAN than its usual form), fcc Rh and fcc Pt.", "Our list of phases has no other structure of this formula, so none was compared."], "values": {"formation_energy_eV_per_atom": -0.672, "energy_above_hull_meV_per_atom": 75, "cohesive_energy_eV_per_atom": 6.11, "band_gap_eV": 0.0, "states_at_fermi_level_per_eV_per_atom": 0.86, "unenhanced_sommerfeld_coefficient_mJ_per_K2_per_mol_of_atoms": 2.03, "density_g_per_cm3": 16.43, "volume_Å3_per_atom": 14.88, "magnetic_order": "none", "formation_energy_with_spin_orbit_eV_per_atom": -0.661, "band_gap_with_spin_orbit_eV": 0.0, "states_at_fermi_level_with_spin_orbit_per_eV_per_atom": 0.86, "dimensions_of_bonding": 3, "is_polar": false, "nearest_neighbours_Å": {"Ti–Rh": 2.61, "Ti–Pt": 2.68, "Rh–Pt": 2.7, "Pt–Pt": 2.71}, "neighbours": {"Ti": "2 Rh at 2.61 Å, 9 Pt at 2.68 to 2.81 Å and 1 Ti at 3.00 Å [cuboctahedron]", "Rh": "2 Ti at 2.61 Å, 8 Pt at 2.70 to 2.80 Å and 2 Rh at 2.87 Å [cuboctahedron]", "Pt1": "7 Pt at 2.71 to 2.93 Å, 3 Rh (2 at 2.71 and 1 at 2.80 Å) and 2 Ti at 2.74 and 2.81 Å [cuboctahedron]", "Pt2": "3 Ti (1 at 2.68 and 2 at 2.74 Å), 5 Pt (2 at 2.71, 2 at 2.74 and 1 at 2.81 Å) and 4 Rh (1 at 2.74, 2 at 2.77 and 1 at 2.80 Å) [cuboctahedron]", "Pt3": "1 Rh at 2.70 Å, 7 Pt at 2.71 to 2.83 Å and 4 Ti (2 at 2.77 and 2 at 2.81 Å) [cuboctahedron]"}, "lowest_mixture_of_other_formulas": [{"formula": "Ti2RhPt5", "space_group": "Pbam", "share_of_atoms": 0.727, "formation_energy_eV_per_atom": -0.917, "structure_is_from": "Alexandria"}, {"formula": "TiPt8", "space_group": "I4/mmm", "share_of_atoms": 0.164, "formation_energy_eV_per_atom": -0.487, "structure_is_from": "the Materials Project"}, {"formula": "Rh", "share_of_atoms": 0.109}], "energy_above_that_mixture_meV_per_atom": 75}, "structure": {"cell": {"a": 14.25, "b": 3.849, "c": 5.545, "beta": 101.93}, "sites": [["Ti", "4i", 0.1074, 0, 0.0607], ["Rh", "4i", 0.3058, 0, 0.6603], ["Pt", "4i", 0.1049, 0, 0.5528], ["Pt", "4i", 0.2993, 0, 0.1513], ["Pt", "4i", 0.4991, 0, 0.755]], "relaxed_in": "r²SCAN", "before_relaxation": {"source": "a calculated one from the Alexandria database", "space_group": "C2/m", "cell": {"a": 14.356, "b": 3.879, "c": 5.587, "beta": 102.04}, "sites": [["Ti", "4i", 0.1072, 0, 0.0601], ["Rh", "4i", 0.3057, 0, 0.66], ["Pt", "4i", 0.1043, 0, 0.5526], ["Pt", "4i", 0.2993, 0, 0.1509], ["Pt", "4i", 0.4994, 0, 0.7557]]}}, "notes_on_the_results": {"notes": ["No lower state came from starting with parallel or opposed spins. The first, coarse run had moments, which died in the relaxation."]}, "run_times": {"relaxation_and_ground_state": ["The learned potential PET-MAD, first guess at the structure, which DFT may not use (10 atoms): 15 s on 4 vCPUs (AMD EPYC).", "Our DFT code, r²SCAN single point, 4 runs (10 atoms): from 18 s (72 k-points, spin-polarised) to 20 s (240 k-points, light settings) on 4 vCPUs (Intel Xeon), summing to 76 s.", "Our DFT code, r²SCAN single point, 18 runs: from 6 s (10 atoms, 240 k-points, spin-polarised, light settings) to 33 s (20 atoms, 120 k-points, spin-polarised, light settings) on 16 vCPUs, summing to 4.3 min.", "Our DFT code, r²SCAN relaxation, 2 runs (10 atoms, 240 k-points, spin-polarised, 6 steps): 23 to 29 s each on 16 vCPUs (AMD EPYC).", "Our DFT code, r²SCAN single point with band energies (10 atoms, 336 k-points, bands at 431 k-points): 25 s on 16 vCPUs (Intel Xeon).", "Our DFT code, r²SCAN single point with density of states (10 atoms, 144 k-points, 1,152-point k-mesh for the density of states): 10 s on 16 vCPUs (AMD EPYC).", "Our DFT code, r²SCAN+SOC single point with density of states (10 atoms, 144 k-points, 1,152-point k-mesh for the density of states): 60 s on 16 vCPUs (AMD EPYC).", "Together these used 1.9 vCPU-hours."]}}